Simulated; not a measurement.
{"formula": "La2Y2In", "space_group": "R-3m", "property": "orbital make-up of the electronic states", "method": {"name": "r²SCAN, with Löwdin's projections of the states", "program": "our DFT code", "known_error": "In our tests on 61 crystals, our DFT code and VASP agreed within 0.05 eV on a centre and 1 point on a share nine times in ten, but another choice of orbitals often changes a share by 10 to 60% of itself, and typically moves a centre by 0.1 eV, or by 0.3 for an early metal's d and 0.7 for a metal's p."}, "notes": ["Our DFT code projects the states on free atoms' orbitals, made orthogonal by Löwdin's method, and our own script averages over energy, so counts and shares are approximate.", "A shell's centre is the mean energy of the middle 80% of its filled states, over all its element's atoms, and its marks are the means around their 10% and 90% points. Its count includes its share of the bonds, so a formally empty shell has one too.", "Energies are from the Fermi level, and states are counted down to −12 eV, or −17 for La 5d, Y 4d, In 5s and In 5p. A shell may have gaps between its marks, so its centre is a mean and needn't be a level. Weight in a distant band can pull a mark far out, and the centre too.", "Densities of states are of both spins, and are converged to about 5%, except beside narrow peaks and in dips. Those at the Fermi level are averaged over about 0.1 eV, so beside a steep edge they take in its tail.", "The rest of the states lies in shells that aren't named, such as most elements' outer s, or in no orbital, as between the atoms. Most metals' empty p shells aren't projected on, so their neighbours' counts and shares take in part of that weight.", "The d shells of La and Y are wide enough to take in part of the neighbours' states, so their weight in the filled states and at the Fermi level can be too high.", "The f shell of La is empty in the free atom, so its count is mixed in from other states, and its weight in the filled states and at the Fermi level depends much on the projection.", "These states are calculated without spin–orbit coupling, which would split In 5p."], "structure": {"cell": {"a": 5.675, "c": 17.964}, "sites": [["La", "6c", 0, 0, 0.3951], ["Y", "6c", 0, 0, 0.1796], ["In", "3a", 0, 0, 0]], "relaxed_in": "r²SCAN", "starting_structure": "a calculated one from the Alexandria database"}, "values": {"filled_shells": {"La 5d": {"electrons_per_atom": 2.2, "centre_eV": -1.04, "lower_mark_eV": -3.1, "upper_mark_eV": -0.2}, "La 4f": {"electrons_per_atom": 0.1, "centre_eV": -0.61, "lower_mark_eV": -1.7, "upper_mark_eV": -0.1}, "Y 4d": {"electrons_per_atom": 1.9, "centre_eV": -0.81, "lower_mark_eV": -2.3, "upper_mark_eV": -0.2}, "In 5s": {"electrons_per_atom": 1.2, "centre_eV": -5.36, "lower_mark_eV": -5.7, "upper_mark_eV": -4.1}, "In 5p": {"electrons_per_atom": 2.3, "centre_eV": -1.44, "lower_mark_eV": -2.6, "upper_mark_eV": -0.4}}, "states_at_the_fermi_level_per_eV_per_atom": 0.9, "mean_states_per_eV_per_atom_in_ranges_from_the_fermi_level": {"−1.5 to 0 eV": 1.2, "−0.3 to 0 eV": 1.18, "0 to 0.3 eV": 0.8, "0 to 1.5 eV": 1.34}, "shares_at_the_fermi_level_percent": {"La 5d": 43, "Y 4d": 37, "In 5p": 7, "La 4f": 3, "the rest": 9}, "states_at_the_fermi_level_per_eV_per_atom_of_its_element": {"La 5d": 0.97, "La 4f": 0.078, "Y 4d": 0.84, "In 5s": 0.013, "In 5p": 0.31}}, "ground_state": {"method": "r²SCAN", "program": "our DFT code", "energy_above_hull_meV_per_atom": 84, "magnetic_order": "none"}, "notes_on_the_results": {"notes": ["Within 1.5 eV of the Fermi level the density of states, per eV and atom and averaged over about 0.1 eV, is highest (3.20) at the upper end of that range. Within 1.5 eV of the Fermi level it is lowest (0.53) at the lower end of that range."]}, "run_times": {"this_property": ["Our DFT code, r²SCAN single point with density of states (5 atoms, 8×8×8 k-mesh, 14×14×14 k-mesh for the density of states): 13 s on 16 vCPUs (Intel Xeon)."]}}